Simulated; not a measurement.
{"formula": "Ni7Pt5", "space_group": "P2", "property": "plasma frequency and Fermi velocity", "method": {"name": "r²SCAN", "program": "The DFT code and BoltzTraP2 26.3.1", "known_error": "In our tests on 28 metals, its plasma frequencies missed the measured ones by 13% in the median and were mostly too high, most of all in the magnets Fe and FeSn, at 1.7 and 2.6 times the measured."}, "notes": ["BoltzTraP2 interpolated the bands from 8134 irreducible k-points. The sums over the Fermi surface are at 300 K, without spin–orbit coupling. The plasma frequency is Drude's, unscreened. All electrons are taken to have one mean free path λ, which isn't calculated. Correlations that make electrons heavier are left out.", "These are the figures of the magnetic order that is given, and can change much with that order.", "The remaining notes are on the crystal's structure and ground state.", "r²SCAN can give a metal moments that are too large, or that the real one lacks, and can choose the wrong order."], "structure": {"cell": {"a": 4.533, "b": 7.908, "c": 4.588, "beta": 110.17}, "sites": [["Ni", "1a", 0, 0, 0], ["Ni", "1a", 0, 0.3265, 0], ["Ni", "1a", 0, 0.6677, 0], ["Ni", "1b", 0, 0.4968, 0.5], ["Ni", "1b", 0, 0.8305, 0.5], ["Ni", "1c", 0.5, 0.1642, 0], ["Ni", "1d", 0.5, 0.9969, 0.5], ["Pt", "1b", 0, 0.1523, 0.5], ["Pt", "1c", 0.5, 0.4954, 0], ["Pt", "1c", 0.5, 0.8461, 0], ["Pt", "1d", 0.5, 0.3241, 0.5], ["Pt", "1d", 0.5, 0.6712, 0.5]], "relaxed_in": "r²SCAN", "starting_structure": "a calculated one from the Alexandria database"}, "values": {"plasma_frequency_eV": 4.78, "rms_fermi_velocity_1e5_m_per_s": 3.79, "resistivity_times_mean_free_path_1e-16_ohm_m2": 9.96, "lowest_plasma_frequency_eV": 4.12, "highest_plasma_frequency_eV": 5.49, "resistivity_times_mean_free_path_along_best_axis_1e-16_ohm_m2": 8.46, "resistivity_times_mean_free_path_along_worst_axis_1e-16_ohm_m2": 12.3, "spin_polarisation_of_current_percent": 22}, "ground_state": {"method": "r²SCAN", "program": "dft", "energy_above_hull_meV_per_atom": 23, "magnetic_order": "ferromagnetic"}, "notes_on_the_results": {"notes": ["The plasma frequency is 5.49 eV along b, 4.63 at 5° from c and 4.12 at 5° from the normal to the bc plane, with a root mean square of 4.78.", "The resistivity times λ is 8.46 × 10⁻¹⁶ Ω m² along b, 9.80 at 4° from c and 12.3 at 4° from the normal to the bc plane, with a harmonic mean of 9.96.", "The mean plasma frequency is 3.74 eV for the majority spin and 2.98 eV for the minority spin, which add in squares. In these sums the two spins have 0.14 and 0.64 states per eV and atom, with root-mean-square velocities of 6.92 and 2.61 × 10⁵ m/s. With one relaxation time, the current's spin polarisation is 22%, in favour of the majority spin."]}, "run_times": {"this_property": ["r²SCAN single point with band energies, 44 runs (12 atoms, 600 k-points, spin-polarised): from 84 s (bands at 156 k-points) to 3.3 min (bands at 313 k-points) on 16 vCPUs (AMD EPYC), summing to 98 min.", "BoltzTraP2, band interpolation and Boltzmann transport, 4 runs (12 atoms): from 22 s (22 bands, 156 irreducible k-points) to 53 s (23 bands, 2,822 irreducible k-points) on 4 vCPUs (Intel Xeon), summing to 2.1 min.", "BoltzTraP2, band interpolation and Boltzmann transport (12 atoms, 23 bands, 8,134 irreducible k-points): 3.3 min on 32 vCPUs (AMD EPYC).", "Together these used 28 vCPU-hours."]}}